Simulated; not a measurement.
{"formula": "CdInPSe", "space_group": "R3m", "property": "band gap", "method": {"name": "HSE06, without phonons or spin–orbit coupling, but for the values that name the coupling", "program": "dft", "known_error": "In our tests on 150 semiconductors to which it gave 1 to 4 eV, HSE06 missed the measured gap by 0.3 eV on average, and was up to about 1 eV too narrow in ionic ones."}, "notes": ["In our tests on 16 gaps under 4 eV, HSE06 with the coupling was 0.2 eV narrower than measured on average, and it can be 1 eV narrower in an ionic crystal."], "values": {"band_gap_eV": 1.36, "gap_type": "direct", "valence_top_at": "Γ", "conduction_bottom_at": "Γ", "least_direct_gap_eV": 1.36, "band_gap_with_spin_orbit_eV": 1.29}, "structure": {"cell": {"a": 4.211, "c": 20.956}, "sites": [["Cd", "3a", 0, 0, 0], ["In", "3a", 0, 0, 0.4902], ["P", "3a", 0, 0, 0.1206], ["Se", "3a", 0, 0, 0.6164]], "relaxed_in": "r²SCAN+rVV10", "starting_structure": "a calculated one, made by putting other elements into a structure from the Materials Project or the Crystallography Open Database and relaxing it with the learned potential PET-OMat"}, "ground_state": {"method": "r²SCAN+rVV10", "program": "dft", "energy_above_hull_meV_per_atom": 18, "band_gap_eV": 0.96, "magnetic_order": "none"}, "notes_on_the_results": {"notes": ["The gap with spin–orbit coupling is HSE06's, less the 0.07 eV that the coupling takes from the gap in r²SCAN on this structure."]}, "run_times": {"this_property": ["HSE06 single point with band energies (4 atoms, 196 k-points, bands at 1 k-point): 38 s on 16 vCPUs (Intel Xeon).", "r²SCAN single point, 2 runs (4 atoms): 3 s (108 k-points) and 5 s (392 k-points) on 4 vCPUs (Intel Xeon).", "r²SCAN single point with band energies, 4 runs (4 atoms, 242 k-points): from 5 s (bands at 12 k-points) to 12 s (bands at 150 k-points) on 4 vCPUs (Intel Xeon), summing to 28 s.", "r²SCAN+SOC single point with band energies (4 atoms, 196 k-points, with a search for the band edges): 14 s on 16 vCPUs (AMD EPYC).", "Together these used 16 vCPU-minutes.", "Of these, the runs added for a study of the band edges with spin–orbit coupling used 6.1 vCPU-minutes."]}}